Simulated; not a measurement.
{"step": "MoO2I2* + Zn* → MoO2I* + ZnI*", "covered_by": "Zn*, 16 in the cell, or 14.3 a nm²", "face": "Mo(110)", "about": "Part of a network of reactions for the thermal atomic layer deposition of Mo on itself. The slab was cut from the crystal at rev-vdW-DF2's lattice (a = 3.149 Å), and is 6.7 Å thick, with its lowest 50% of atoms held. In rev-vdW-DF2's tests of this slab with Cl, CO and an adatom, a finer k-mesh than the energies' moved an energy of adsorption by up to 0.03 eV (1.5%), a wider cell (where the site was the same) by 0.02 eV (0.8%), and more held layers by 0.02 eV (0.9%), where the percentages are of those energies' mean size. ", "method": "Plane-wave PAW DFT in our DFT code. rev-vdW-DF2 made the structures and vibrations, from starts that learned potentials proposed, and r²SCAN+rVV10, optB88-vdW and RPBE are single points on those structures. optB88-vdW is close kin to rev-vdW-DF2, so their agreement shows little. RPBE has no dispersion, so it binds large fragments too weakly, to the slab and to each other. A star marks what is adsorbed. Energies are electronic, with no zero-point energy unless they say so. PET-MAD ran with D3 dispersion. The slab is Mo64, with its lowest 32 atoms held, in a cell of 1.12 nm² by 27.5 Å, with a dipole correction. Its k-mesh is 2×2 shifted for structures and 3×3 for energies, which are extrapolated from a Gaussian smearing of 0.2 eV. Each energy had a search for lower electronic states. rev-vdW-DF2's also tested for a magnet, and the other methods have spin only where it found one. In a bond or a structure the slab's atoms are marked (s) and the layer's (l), and z is from the slab's highest atom under the layer alone. Atoms count as bonded within 1.22 times the sum of their covalent radii plus 0.1 Å, and hollows of different stacking aren't told apart. Wavenumbers are with the slab held still, so by the reduced mass the stretch of a bond to one of its atoms is too low, by up to about half where that atom is much the lighter. The layer is held still too, so the stretch of a heavy atom's bond to one of its light atoms can be several times too low. The layer serves as the surface. Its atoms stay near their places in the lowest arrangement found in which all touch the slab, and none of the slab's moves by over about 1.8 Å. Each energy is taken against that layer alone. Whatever the equation names is added to the whole layer. Whether such a layer would form, or last at a process's temperature, isn't tested here. Each reactant and product is at its lowest found, in a cell of its own with the whole layer. But MoO2I2* was sought by landing the free molecule, so a lower form may lie behind a barrier. A path may pass through such a form, and the values still count from the given one.", "the_layer_alone_in_rev-vdW-DF2": {"copies_by_their_bonds": {"Zn to 4 Mo": 16}, "contacts_of_bonding_length_between_copies": {"Zn–Zn": 32}}, "search": "The learned potential PET-MAD began 18 scans and 40 guesses with the bonds half made, and refined the lowest. Another search began from a low pose of MoO2I2* that DFT had relaxed. DFT tried only the lowest few paths, and a lower one may exist. Moves between sites are taken to be faster than the step.", "known_errors": ["Against 15 barriers of small molecules on Ru, Rh, Ir and NiAl, derived from measurements (three are those of functionals that match molecular beams, one of them RPBE), the mean absolute error was 0.41 eV (46% of the mean size) in rev-vdW-DF2, 0.50 (55%) in r²SCAN+rVV10, 0.35 (39%) in optB88-vdW and 0.16 (18%) in RPBE. On average rev-vdW-DF2 put the 7 from the gas 0.56 eV (77%) too low, the 5 splittings on the surface 0.29 eV (31%) too low and the 3 recombinations 0.28 eV (22%) too high. In rev-vdW-DF2, 29 differences between them of over 0.2 eV (0.87 on average) were 58% off, and 86% had the right sign. So rev-vdW-DF2 missed our pass mark (0.2 eV and 25%, with differences under 50% off and 85% right in sign). RPBE met it. Trends between faces are barely tested. No measured case had a halogen, a precursor or a large ligand, or was on Mo or a silicide.", "In all 26 whole reactions that were checked against tabulated enthalpies (of metal halides, carbonyls and RuO₄), all four methods put the way from the gaseous precursor to the film too far uphill, by a mean 1.6 to 1.9 eV a molecule (47% to 57% of the mean size). Their spread doesn't show this error, and how it's shared among the steps is unknown.", "That check is of clean faces. Among spectators only two values were checked, water's binding among O on Ru and CO's barrier to burning among O on Rh (with 0.44 of a layer, against the measured 0.5), and the mean absolute error was 0.18 eV (20% of the mean size) in rev-vdW-DF2, 0.33 (37%) in r²SCAN+rVV10, 0.18 (21%) in optB88-vdW and 0.27 (30%) in RPBE. These are too few for a pass.", "A lower arrangement may exist. A fragment that is no step's reactant has seldom had such a start.", "Of 161 random states and tops on covered faces, a search twice as long from another seed found one lower by over 0.1 eV for 29 (18%), by 1.12 eV at most, and only a higher one for 25. It found one for 1 of the 2 that had none.", "In 14 random cases with no spin in the narrower cells, VASP's r²SCAN+rVV10 gave the saddles' heights over their two ends within 0.008 eV of this program's on average (1.0% of their mean size), and 0.04 eV at worst."], "outcome": "On the lowest proposed path DFT found no saddle, and its start relaxed straight to the products. The top is no stationary point: DFT relaxed it with its reacting coordinates held where PET-MAD's path was highest, and with springs on any other bond within the adsorbate that was about to part.", "top_above_the_reactants_eV": {"covered": {"r²SCAN+rVV10": 0.21, "optB88-vdW": 0.01, "RPBE": -0.24}, "clean": {"rev-vdW-DF2": 1.14, "r²SCAN+rVV10": 1.1, "optB88-vdW": 1.03, "RPBE": 0.78}}, "rates": {"about": "By transition-state theory, at kT/h over the highest in free energy of the top and the two sides, with no tunnelling, diffusion or count of equivalent paths. Where two fragments meet, a constant is per site, and is to be multiplied by both coverages. The adsorbate's atoms vibrate harmonically on a rigid slab, with imaginary modes and those under 50 cm⁻¹ raised to that, which understates the entropy of what is loosely bound. They leave out the layer's own vibrations and the entropy of its arrangements. The products apart have no energy here, so no rise to them is counted.", "°C": [200, 300, 400], "forward": {"rev-vdW-DF2_zero_point_change_to_the_top_eV": 0.0, "rev-vdW-DF2_prefactor_over_the_top_at_300_°C_per_s": "9.0e+12", "log10_rate_constant_per_s": {"rev-vdW-DF2": [12.7, 12.8, 12.8], "r²SCAN+rVV10": [10.7, 11.1, 11.4], "optB88-vdW": [12.8, 12.9, 12.9], "RPBE": [13.0, 13.1, 13.1], "range": [2.3, 2.0, 1.7], "range_without_RPBE": [2.1, 1.8, 1.5]}}}, "in_rev-vdW-DF2": {"apart": {"MoO2I2*": "Mo to 3 Zn; I to 2 Zn (×2); O to 1 Zn (×2)", "Zn*": "Zn to 4 Zn"}, "along_the_path": {"top": {"eV_against_the_top_on_the_structures_mesh": 0.0, "parting_Mo1–I2_Å": 3.68, "forming_I2–Zn6_Å": 3.36, "bonded": "Mo to 3 Zn; I to 2 Zn; I to 1 Zn; O to 1 Zn; Zn to 2 Zn"}, "after": {"eV_against_the_top_on_the_structures_mesh": -0.35, "parting_Mo1–I2_Å": 5.5, "forming_I2–Zn6_Å": 2.67, "bonded": "Mo to 3 Zn; I to 1 Zn; O to 1 Zn; Zn to 3 Zn"}}, "at_the_top": {"bonds_to_the_slab_Å": {"Mo1–Zn(l)": [2.63, 2.97, 3.04], "I2–Zn(l)": [2.77, 2.87], "I3–Zn(l)": [2.97], "O4–Zn(l)": [2.06], "Zn6–Zn(l)": [2.52, 2.69]}, "own_bonds_Å": {"Mo1–I3": 2.71, "Mo1–O4": 1.77, "Mo1–O5": 1.7}, "bader_charge_e": -0.81, "bader_charges_e": {"Mo1": 1.6, "I2": -0.39, "I3": -0.38, "O4": -0.95, "O5": -0.8, "Zn6": 0.1}, "work_function_eV": {"the_layer_alone": 4.59, "with_it": 4.82}, "wavenumbers_cm-1": "25i 13i 25 31 42 49 51 63 91 104 107 130 143 203 254 309 780 945", "structure_Å": "Mo1 0.00 0.00 4.56; I2 0.37 -3.66 4.64; I3 -2.56 -0.72 5.07; O4 -0.02 1.75 4.28; O5 1.15 -0.54 5.68; Zn6 -1.48 -6.45 4.28; Zn(l) 0.98 -0.78 2.24; Zn(l) -1.73 -0.88 2.22; Zn(l) 0.07 1.82 2.22; Zn(l) -0.92 -3.49 2.19; Zn(l) 1.89 -3.37 2.23; Zn(l) 0.07 -6.09 2.11; Zn(l) -2.80 -6.01 2.18"}}, "notes": ["The equation's Zn* is a further atom on the whole layer, which is often bound more weakly than the layer's own, and its coverage isn't the layer's. Handing the same piece to the layer's own atoms is another step, the plain splitting.", "Where a top lies below the reactants or the products, the barrier is only the rise to the higher of those."], "doubts": ["Some of these results are doubtful; see the notes after them."], "notes_on_the_results": {"doubts": ["In rev-vdW-DF2 1 of 6 starts of MoO2I2* didn't stay as they were. The lowest of those became MoO2I* + I*, 0.41 eV below the given state, which may be short-lived.", "On PET-MAD 31 of 112 starts of MoO2I2* broke up, so it may split as it lands. Its state is only the lowest that stayed whole.", "On PET-MAD 109 of 112 starts of MoO2I2* on the clean face broke up, so it may split as it lands. Its state is only the lowest that stayed whole."]}, "run_times": ["a search for a fragment's layers with the learned potential PET-MAD (89 atoms): 1,170 s on 16 vCPUs (AMD EPYC).", "anneals by molecular dynamics, and relaxations with a learned potential, and not DFT (80 atoms): 114 s on one shared H100.", "relaxations with a learned potential, and not DFT (80 atoms): 1 s on one shared H100.", "rev-vdW-DF2 relaxation of a slab in our DFT code (80 atoms): 41 s on 16 vCPUs (AMD EPYC).", "rev-vdW-DF2 single point on a slab in our DFT code, with a search for lower electronic states, 4 runs (80 to 86 atoms): 30 to 983 s each on 16 vCPUs (AMD EPYC, Intel Xeon).", "a search for a fragment's poses with the learned potential PET-MAD (85 atoms): 559 s on 16 vCPUs (AMD EPYC).", "a search for a step's saddles with the learned potential PET-MAD, 2 runs (86 atoms): 1,846 to 2,505 s each on 16 vCPUs (Intel Xeon).", "rev-vdW-DF2 search for a saddle and its ends in our DFT code, with the learned potential PET-MAD choosing the steps, 2 runs (86 atoms): 4,066 to 14,767 s each on 16 vCPUs (Intel Xeon).", "r²SCAN+rVV10 single point on a slab in our DFT code, with a search for lower electronic states, 2 runs (80 to 86 atoms): 211 to 274 s each on 16 vCPUs (Intel Xeon).", "optB88-vdW single point on a slab in our DFT code, with a search for lower electronic states, 2 runs (80 to 86 atoms): 66 to 129 s each on 16 vCPUs (AMD EPYC, Intel Xeon).", "RPBE single point on a slab in our DFT code, with a search for lower electronic states, 2 runs (80 to 86 atoms): 69 to 137 s each on 16 vCPUs (AMD EPYC, Intel Xeon).", "rev-vdW-DF2 force constants of an adsorbate by finite differences in our DFT code (86 atoms): 924 s on 16 vCPUs (Intel Xeon)."]}